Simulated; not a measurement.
{"formula": "LaMnAl4", "space_group": "Cmcm", "property": "relaxed structure and formation energy", "method": {"name": "r²SCAN", "program": "dft", "known_error": "On magnetic metals in our tests, it missed measured formation enthalpies by 0.08 eV per atom and volumes by 2% on average. Its competing phases and elements may have used any of our builds. Put on one zero, their energies agreed within 0.13 meV per atom in nine of ten, but about one magnetic run in fifty ended in another state."}, "notes": ["A learned potential took the relaxation's first steps, and DFT finished it. No distortion of lower symmetry was looked for, except any that an order of spins or orbitals brings, so the crystal may be unstable against one.", "The hull is built from a list of measured and predicted phases of these elements, in the same method. Most of those were relaxed by a learned potential and then loosely by DFT, which in a few left the potential's cell as it was.", "In our tests the cohesive energies of 22 transition metals missed by 0.4 eV per atom on average, and a compound carries its elements' errors in proportion.", "The states at the Fermi level are averaged over about 0.1 eV.", "A label such as Al1 counts that element's sites, in the structure's order.", "The formation energy is relative to double hcp La, antiferromagnetic δ-Mn (lower in r²SCAN than its usual form) and fcc Al.", "r²SCAN can give a metal moments that are too large, or that the real one lacks, and can choose the wrong order."], "values": {"formation_energy_eV_per_atom": -0.325, "energy_above_hull_meV_per_atom": 104, "cohesive_energy_eV_per_atom": 3.91, "band_gap_eV": 0.0, "states_at_fermi_level_per_eV_per_atom": 0.48, "unenhanced_sommerfeld_coefficient_mJ_per_K2_per_mol_of_atoms": 1.14, "density_g_per_cm3": 4.28, "volume_Å3_per_atom": 19.51, "magnetic_order": "antiferromagnetic", "kind_of_order_is_decided_in_this_method": true, "net_moment_μB_per_formula_unit": 0.0, "dimensions_of_bonding": 3, "is_polar": false, "nearest_neighbours_Å": {"Mn–Al": 2.48, "Al–Al": 2.59, "La–Al": 3.16}, "neighbours": {"La": "13 Al at 3.16 to 3.59 Å and 2 Mn at 3.30 Å", "Mn": "7 Al (1 at 2.48, 2 at 2.54 and 4 at 2.62 Å) and 2 La at 3.30 Å", "Al1": "6 Al (2 at 2.97 and 4 at 3.00 Å) and 4 La at 3.30 Å", "Al2": "1 Mn at 2.48 Å, 8 Al (4 at 2.99 and 4 at 3.00 Å) and 3 La (1 at 3.16 and 2 at 3.42 Å) [distorted cuboctahedron]", "Al3": "3 Mn (1 at 2.54 and 2 at 2.62 Å), 6 Al (1 at 2.59 and 5 at 2.97 to 3.21 Å) and 3 La (2 at 3.16 and 1 at 3.59 Å)"}, "lowest_mixture_of_other_formulas": [{"formula": "LaAl3", "space_group": "P6_3/mmc", "share_of_atoms": 0.667, "formation_energy_eV_per_atom": -0.481, "structure_is_from": "the Materials Project"}, {"formula": "MnAl", "space_group": "P4/mmm", "share_of_atoms": 0.333, "formation_energy_eV_per_atom": -0.324, "structure_is_from": "the Materials Project"}], "energy_above_that_mixture_meV_per_atom": 104}, "structure": {"cell": {"a": 4.249, "b": 16.333, "c": 6.747}, "sites": [["La", "4c", 0, 0.3852, 0.25], ["Mn", "4c", 0, 0.7305, 0.25], ["Al", "4a", 0, 0, 0], ["Al", "4c", 0, 0.5788, 0.25], ["Al", "8f", 0, 0.1801, 0.0577]], "relaxed_in": "r²SCAN", "before_relaxation": {"source": "a guess, made by putting other elements into a known structure and scaling its cell", "space_group": "Cmcm", "cell": {"a": 4.228, "b": 16.038, "c": 6.806}, "sites": [["La", "4c", 0, 0.3853, 0.25], ["Mn", "4c", 0, 0.7263, 0.25], ["Al", "4a", 0, 0, 0], ["Al", "4c", 0, 0.5786, 0.25], ["Al", "8f", 0, 0.1909, 0.0543]]}}, "notes_on_the_results": {"notes": ["Another structure of this formula, one built by analogy with a form of LaCoAl₄, in space group Pmma, lies 40 meV per atom below the crystal. That structure has a formation energy of −0.365 eV per atom and 18.9 Å³ per atom, and is listed with 12 atoms in its primitive cell. On its own mesh of k-points, that structure's gap is zero in r²SCAN."]}, "run_times": {"relaxation_and_ground_state": ["The learned potential PET-OMat, first guess at the structure, which DFT may not use (12 atoms): 11 s on 4 vCPUs (Intel Xeon).", "r²SCAN single point, 3 runs (12 atoms, spin-polarised): from 9 s (48 k-points) to 43 s (160 k-points, light settings) on 4 vCPUs (Intel Xeon), summing to 67 s.", "r²SCAN single point, 10 runs (spin-polarised): from 4 s (12 atoms, 192 k-points, light settings) to 31 s (24 atoms, 96 k-points, light settings) on 16 vCPUs, summing to 2.2 min.", "r²SCAN relaxation, 4 runs (spin-polarised): from 11 s (12 atoms, 162 k-points, 6 steps) to 29 s (24 atoms, 84 k-points, 4 steps) on 16 vCPUs, summing to 63 s.", "r²SCAN single point with band energies (24 atoms, 192 k-points, bands at 126 k-points, spin-polarised): 33 s on 16 vCPUs (AMD EPYC).", "Together these used 65 vCPU-minutes."]}}